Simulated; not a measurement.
{"formula": "Nb3Mo5", "space_group": "Imm2", "property": "Bader charges", "method": {"name": "r²SCAN, with Bader's analysis of the density", "program": "our DFT code", "known_error": "In our tests on over 100 crystals, our DFT code's and VASP's mean charges of an element differed by 0.01 e in the median, and by about 0.3 e at most, in perchlorates, where our DFT code's match a calculation with all the electrons."}, "notes": ["Sites are numbered by element in the order of the structure's list, and are given only where an element's atoms differ by 0.05 e or more.", "A Bader charge is not an oxidation state: in a salt it's usually smaller, and in an alloy it also counts how the atoms share the space.", "Our own script averages the atoms' charges, and gives any maximum of the density on a bond between two like atoms of a non-metal or metalloid to those atoms.", "Electrons between the atoms, as in an electride, count as an atom's unless the density has a maximum there."], "values": {"mean_charges_e": {"Nb": 0.55, "Mo": -0.33}, "charges_of_unlike_sites_e": {"Nb1": 0.53, "Nb2": 0.63, "Nb3": 0.5, "Mo1": -0.33, "Mo2": -0.44, "Mo3": -0.09, "Mo4": -0.29, "Mo5": -0.49}, "mean_basin_volumes_Å3": {"Nb": 15.0, "Mo": 17.3}}, "structure": {"cell": {"a": 3.201, "b": 4.521, "c": 18.159}, "sites": [["Nb", "2a", 0, 0, 0], ["Nb", "2a", 0, 0, 0.2453], ["Nb", "2b", 0, 0.5, 0.3694], ["Mo", "2a", 0, 0, 0.4968], ["Mo", "2a", 0, 0, 0.7436], ["Mo", "2b", 0, 0.5, 0.1221], ["Mo", "2b", 0, 0.5, 0.6213], ["Mo", "2b", 0, 0.5, 0.8739]], "relaxed_in": "r²SCAN", "starting_structure": "a calculated one from the Alexandria database"}, "ground_state": {"method": "r²SCAN", "program": "our DFT code", "energy_above_hull_meV_per_atom": 14, "magnetic_order": "none"}, "run_times": {"this_property": ["Our DFT code, r²SCAN single point with Bader charges (8 atoms, 640 k-points): 87 s on 4 vCPUs (Intel Xeon)."]}}